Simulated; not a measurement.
{"reaction": "W(CF3)F5 → WF5 + CF3", "what": "Loss of CF3 from pentafluoro(trifluoromethyl)tungsten as a radical, in the gas", "ligands": {"CF3": "trifluoromethyl"}, "about": "Each species is calculated as one uncharged molecule in vacuum, in its lowest form found, whatever its form in a real solid, liquid or vapour. Molecules are chosen to fill series, and some have never been made.", "series": ["Loss of X from WF5X as a radical, in the gas"], "method": {"program": "The DFT code, in Gaussian basis sets, with all electrons and scalar relativity (X2C).", "structures": "Shapes, conformers and spins were searched with the learned potential OrbMol-v2. The lowest few of each spin were then relaxed in PBE0-D3(BJ), which also gave the harmonic vibrations. That used x2c-TZVPPall on C and H, and the energies' basis on other atoms.", "energies": "Single points on those structures, each with a search for lower electronic states, in x2c-TZVPPall (quadruple zeta from K on) with added diffuse functions, and with no counterpoise correction. Open shells are unrestricted, and so is a singlet where that lowers it. Each species has the spin that is lowest in ωB97M-V, which is the main method. ωB97M(2) is a double hybrid. Its second-order term can fail badly for a partly filled d shell, above all in the first row.", "CCSD(T)": "On restricted Hartree–Fock orbitals, in x2c-TZVPPall, plus MP2's change on going to x2c-QZVPPall with added diffuse functions. Hf to Hg instead have cc-pwCVTZ-PP and cc-pwCVQZ-PP, with core potentials. The valence is correlated, with any shells just under it, and the rest is frozen. It isn't extrapolated to a complete basis.", "thermal_terms": "An ideal gas at 1 bar, of rigid rotors with PBE0-D3(BJ)'s unscaled harmonic vibrations. The entropy of modes under about 100 cm⁻¹ is damped by Grimme's formula. Only one conformer counts, so entropies and free energies of floppy molecules are rough. All the methods share these terms, and the spin–orbit shift.", "charges_and_bond_orders": "Intrinsic charges and spin populations come from the DFT code's own form of intrinsic atomic orbitals, and bond orders are Wiberg–Mayer indices in similar orbitals.", "spin_orbit_coupling": "Its shift is that of self-consistent two-component PBE0, in a triple-zeta basis with spin–orbit core potentials on heavy atoms. A light degenerate radical has its first-order lowering instead, and a free F, Cl or Br atom has its hydride's shift plus that lowering (an atom's from the DFT code's built-in PBE atom)."}, "check_against_measurements": "On 30 measured transition metals' bond enthalpies (nearly all to F, Cl or methyl, and none of them to Zr or Hf), ωB97M-V is off by a mean of 18 kJ/mol (4.8%), and passes the marks that were set beforehand. Its changes between like molecules are 23% off, and 47 of the 49 clear ones have the right sign. The other methods' mean errors are PBE0-D3(BJ) 3.7%, r²SCAN-D4 6.2%, ωB97M(2) 5.3%, CCSD(T) 3.8% on 25. CCSD(T)'s leaves out 1 case with a free Cu atom or opposed spins, withheld by a rule made after this check showed that such values can be far off.", "check_of_the_search": "Of 139 random reactions that were searched again, with 2.5 times the effort and other random starts, 0 of 263 species and 2 of 32 saddles came out over 4 kJ/mol lower. The largest fall in a barrier was 41 kJ/mol (13%). The reaction enthalpies moved by a mean of 0.1 kJ/mol (0.04%). That leaves out 1 whose repeat hadn't ended.", "products_less_reactants": {"enthalpy_at_298_K_kJ_per_mol": {"ωB97M-V": 163.8, "PBE0-D3(BJ)": 160.7, "r²SCAN-D4": 189.4, "ωB97M(2)": 173.4, "CCSD(T)": 167.7}, "agreement": "The 5 values agree on its sign. They span 29 kJ/mol, or 18% of ωB97M-V's.", "its_parts_kJ_per_mol": {"ωB97M-V electronic energy": 177.4, "spin–orbit shift": -6.4, "PBE0-D3(BJ) zero-point energy": -10.1, "heating to 298 K": 2.9}, "PBE0-D3(BJ)_entropy_at_298_K_J_per_mol_K": 202, "ωB97M-V_Gibbs_energy_at_1_bar_kJ_per_mol": {"298 K": 104, "500 K": 63, "700 K": 23}, "D3(BJ)_dispersion's_part_of_PBE0's_value_kJ_per_mol": 8.8}, "the_broken_bond_in_PBE0-D3(BJ)": {"ligand": "CF3", "distances_Å": {"W–C": 2.218}, "bond_order": 0.7, "relaxed_force_constant_N_per_m": 215, "ligand's_intrinsic_charge_e": -0.22, "ligand's_Bader_charge_e": -0.32, "electronic_energy_to_part_the_unrelaxed_fragments_kJ_per_mol": 226, "their_relaxation_afterwards_kJ_per_mol": {"the rest": -42, "the ligand": -10}}, "ceilings_on_the_rate": {"method": "A rough ceiling, as no path was searched: the equilibrium constant, times the rate at which the two products would rejoin if every collision of hard spheres 5 Å across did so, and at most kT/h. A barrier to rejoining, a change of spin or the need to line up makes the real rate lower, perhaps by powers of ten. It's the forward rate alone, in the high-pressure limit, so a small molecule at a reactor's pressure can be far slower, and a surface far faster. The rates aren't checked against measurements, and an error of 10 kJ/mol changes one 8-fold at 300 °C. The methods share their entropies, whose error can be tenfold too, and isn't in the spread.", "200 °C": {"log10_of_the_rate_per_s": {"ωB97M-V": 2.2, "PBE0-D3(BJ)": 2.5, "r²SCAN-D4": -0.6, "ωB97M(2)": 1.1, "CCSD(T)": 1.8}, "spread_across_methods_in_powers_of_ten": 3.2, "in_ωB97M-V": {"set_by": "the products' parting", "ΔH_kJ_per_mol": 162, "log10_of_the_prefactor_of_exp(−ΔH/RT)_per_s": 20.1}}, "300 °C": {"log10_of_the_rate_per_s": {"ωB97M-V": 5.3, "PBE0-D3(BJ)": 5.6, "r²SCAN-D4": 2.9, "ωB97M(2)": 4.4, "CCSD(T)": 4.9}, "spread_across_methods_in_powers_of_ten": 2.6, "in_ωB97M-V": {"set_by": "the products' parting", "ΔH_kJ_per_mol": 160, "log10_of_the_prefactor_of_exp(−ΔH/RT)_per_s": 19.9}}, "400 °C": {"log10_of_the_rate_per_s": {"ωB97M-V": 7.4, "PBE0-D3(BJ)": 7.7, "r²SCAN-D4": 5.4, "ωB97M(2)": 6.7, "CCSD(T)": 7.1}, "spread_across_methods_in_powers_of_ten": 2.2, "in_ωB97M-V": {"set_by": "the products' parting", "ΔH_kJ_per_mol": 159, "log10_of_the_prefactor_of_exp(−ΔH/RT)_per_s": 19.8}}}, "species": [{"species": "W(CF3)F5", "name": "pentafluoro(trifluoromethyl)tungsten", "formula": "CF8W", "spin": "singlet", "starts_relaxed": {"by the learned potential": 16, "by DFT, until clearly higher": 3}, "in_PBE0-D3(BJ)": {"bonds_to_the_centre": [{"ligand": "CF3", "count": 1, "distances_Å": {"W–C": 2.218}, "bond_order": 0.7, "relaxed_force_constant_N_per_m": 215, "ligand's_intrinsic_charge_e": -0.22}, {"ligand": "F", "count": 5, "distances_Å": {"W–F": 1.834}, "bond_order": 0.82, "relaxed_force_constant_N_per_m": 441, "ligand's_intrinsic_charge_e": -0.41}], "angles_degrees": {"C–W–F": [74, 80, 131], "F–W–F": [80, 83, 86, 90, 130, 131, 140, 141]}, "centre's_charge_e": {"intrinsic": 2.29, "Bader": 3.25}, "dipole_moment_D": 0.71, "highest_filled_level_eV": -9.82, "orbital_gap_eV": 5.24, "zero_point_energy_kJ_per_mol": 70.3, "entropy_at_298_K_J_per_mol_K": 436, "strongest_harmonic_infrared_bands_[cm⁻¹,km/mol]": [[675, 110], [721, 366], [1145, 335], [1167, 256], [1211, 261]], "atoms_Å": "W 0.000 0.000 0.000; F 1.606 -1.605 -1.975; C 1.557 -1.434 -0.662; F 1.326 -2.624 -0.099; F 2.753 -0.995 -0.257; F 0.673 0.897 -1.451; F 0.142 1.687 0.716; F 0.813 -0.579 1.529; F -1.584 -0.254 0.899; F -0.935 -0.931 -1.274"}}, {"species": "WF5", "name": "tungsten pentafluoride", "formula": "F5W", "spin": "doublet", "⟨S²⟩_in_ωB97M-V": 0.752, "starts_relaxed": {"by the learned potential": 16, "by DFT, until clearly higher": 5}, "in_PBE0-D3(BJ)": {"bonds_to_the_centre": [{"ligand": "F", "count": 2, "distances_Å": {"W–F": 1.826}, "bond_order": 0.88, "relaxed_force_constant_N_per_m": 272, "ligand's_intrinsic_charge_e": -0.42}, {"ligand": "F", "count": 2, "distances_Å": {"W–F": 1.882}, "bond_order": 0.73, "relaxed_force_constant_N_per_m": 450, "ligand's_intrinsic_charge_e": -0.5}, {"ligand": "F", "count": 1, "distances_Å": {"W–F": 1.805}, "bond_order": 0.89, "relaxed_force_constant_N_per_m": 545, "ligand's_intrinsic_charge_e": -0.4}], "angles_degrees": {"F–W–F": [90, 109, 125, 126, 179]}, "centre's_charge_e": {"intrinsic": 2.25, "Bader": 3.08}, "centre's_intrinsic_spin_population": 0.84, "dipole_moment_D": 0.73, "highest_filled_level_eV": -6.92, "orbital_gap_eV": 3.11, "zero_point_energy_kJ_per_mol": 27.9, "entropy_at_298_K_J_per_mol_K": 373, "strongest_harmonic_infrared_bands_[cm⁻¹,km/mol]": [[194, 22], [647, 177], [663, 285], [748, 157], [760, 21]], "atoms_Å": "W 0.000 0.000 0.000; F -0.777 -0.632 -1.526; F -0.736 -1.440 0.963; F 1.660 -0.736 0.181; F 0.746 1.425 -0.978; F -0.762 1.170 1.144"}}, {"species": "CF3", "name": "trifluoromethyl radical", "formula": "CF3", "smiles": "F[C](F)F", "spin": "doublet", "⟨S²⟩_in_ωB97M-V": 0.752}], "run_times": ["search over shapes, conformers and spins, with the learned potential OrbMol-v2, 3 runs (4 to 10 atoms): 13 to 59 s each on 4 vCPUs (AMD EPYC).", "PBE0-D3(BJ) relaxations and vibrations, in the DFT code (10 atoms): 638 s on 8 vCPUs (AMD EPYC).", "single points in four functionals, with PBE0's charges and bond orders, in the DFT code (10 atoms): 111 s on 8 vCPUs (AMD EPYC).", "PBE0-D3(BJ) relaxations and vibrations, in the DFT code, 2 runs (4 to 6 atoms): 25 to 1,628 s each on 4 vCPUs (AMD EPYC).", "single points in four functionals, with PBE0's charges and bond orders, in the DFT code, 2 runs (4 to 6 atoms): 10 to 118 s each on 4 vCPUs (AMD EPYC).", "PBE0 single points without and with spin–orbit coupling, in the DFT code, 3 runs (4 to 10 atoms): 5 to 35 s each on 4 vCPUs (AMD EPYC).", "CCSD(T) in a triple-zeta basis, and MP2 in a quadruple-zeta one, in the DFT code, 2 runs (6 to 10 atoms): 285 to 562 s each on 16 vCPUs (AMD EPYC).", "CCSD(T) in a triple-zeta basis, and MP2 in a quadruple-zeta one, in the DFT code (4 atoms): 17 s on 4 vCPUs (AMD EPYC).", "PBE0-D3(BJ) single points of the two unrelaxed fragments, in the DFT code (6 atoms): 19 s on 4 vCPUs (AMD EPYC)."]}